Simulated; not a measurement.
{"formula": "USeBr", "space_group": "P-1", "property": "orbital make-up of the electronic states", "method": {"name": "r²SCAN+rVV10, with Löwdin's projections of the states", "program": "our DFT code", "known_error": "In our tests on 61 crystals, our DFT code and VASP agreed within 0.05 eV on a centre and 1 point on a share nine times in ten, but another choice of orbitals often changes a share by 10 to 60% of itself, and typically moves a centre by 0.1 eV, or by 0.3 for an early metal's d and 0.7 for a metal's p."}, "notes": ["Our DFT code projects the states on free atoms' orbitals, made orthogonal by Löwdin's method, and our own script averages over energy, so counts and shares are approximate.", "A shell's centre is the mean energy of the middle 80% of its filled states, over all its element's atoms, and its marks are the means around their 10% and 90% points. Its count includes its share of the bonds, so a formally empty shell has one too.", "Energies are from the valence-band top, and states are counted down to −12 eV, or −17 for U 6d, Se 4p and Br 4p. A shell may have gaps between its marks, so its centre is a mean and needn't be a level. Weight in a distant band can pull a mark far out, and the centre too.", "In reality the 5f states of U are much changed by spin–orbit coupling and by correlation, which are left out, so their figures are only a rough guide.", "The shares of the highest filled and the lowest empty state are means over any states that are degenerate with them. Those within 0.3 eV can differ, since a flatter band nearby can outweigh that state.", "The rest of the states lies in shells that aren't named, such as most elements' outer s, or in no orbital, as between the atoms. Most metals' empty p shells aren't projected on, so their neighbours' counts and shares take in part of that weight.", "The d shell of U is wide enough to take in part of the neighbours' states, so its weight in the filled states can be too high.", "These states are calculated without spin–orbit coupling, which would split Br 4p and Se 4p.", "The remaining notes are on the crystal's structure and ground state.", "A partly filled 5f shell has several states in r²SCAN, and a calculation can end in one that is up to 0.1 eV per atom above the lowest, with another gap and another ranking of the magnetic orders. An order of the 5f electrons can distort a crystal far more here than it really does: in our tests it strained a cubic one by 3.5%.", "The ground state's moments on uranium are the spins alone, without the orbital moments that spin–orbit coupling brings. The real moments on uranium, and their order, may be quite different, or they may vanish.", "r²SCAN puts the filled 5f levels of uranium too high and the empty ones too low, so the real gap may be much wider than r²SCAN's.", "With spin–orbit coupling a gap in r²SCAN+rVV10 is usually too narrow, so it needn't be nearer the real one than the gap without.", "r²SCAN+rVV10 can choose the wrong magnetic order, or give one to a crystal that really has none."], "caution": "The crystal's structure or ground state is in some doubt; see the notes after the results.", "structure": {"cell": {"a": 5.684, "b": 7.512, "c": 8.968, "alpha": 90.06, "beta": 90.03, "gamma": 108.15}, "sites": [["U", "2i", 0.1705, 0.3075, 0.1247], ["U", "2i", 0.1729, 0.3099, 0.6264], ["Se", "2i", 0.2766, 0.573, 0.3748], ["Se", "2i", 0.2785, 0.5755, 0.8767], ["Br", "2i", 0.2616, 0.0621, 0.3759], ["Br", "2i", 0.2636, 0.0609, 0.8747]], "relaxed_in": "r²SCAN+rVV10", "starting_structure": "a calculated one from the Alexandria database"}, "values": {"filled_shells": {"U 6d": {"electrons_per_atom": 1.8, "centre_eV": null, "lower_mark_eV": null, "upper_mark_eV": -2.7}, "U 5f": {"electrons_per_atom": 3.2, "centre_eV": -0.3, "lower_mark_eV": -2.1, "upper_mark_eV": -0.1}, "Se 4p": {"electrons_per_atom": 4.5, "centre_eV": -3.42, "lower_mark_eV": -4.9, "upper_mark_eV": -2.5}, "Br 4p": {"electrons_per_atom": 5.3, "centre_eV": -4.68, "lower_mark_eV": -5.6, "upper_mark_eV": -3.3}}, "shares_within_0.3_eV_of_the_valence_band_top_percent": {"U 5f": 94, "U 6d": 2, "Se 4p": 2, "Br 4p": 1, "the rest": 1}, "shares_within_0.3_eV_of_the_conduction_band_bottom_percent": {"U 6d": 51, "U 5f": 38, "Se 4p": 3, "Br 4p": 2, "the rest": 6}, "shares_of_the_highest_filled_state_percent": {"U 5f": 90, "Se 4p": 4, "U 6d": 2, "Br 4p": 2, "the rest": 1}, "shares_of_the_lowest_empty_state_percent": {"U 6d": 62, "U 5f": 25, "Se 4p": 4, "Br 4p": 2, "the rest": 6}, "other_spins_edge_below_the_valence_band_top_eV": 2.0, "other_spins_edge_above_the_conduction_band_bottom_eV": 0.5, "top_and_bottom_have_opposite_spins": false}, "ground_state": {"method": "r²SCAN+rVV10", "program": "our DFT code", "energy_above_hull_meV_per_atom": 50, "magnetic_order": "ferromagnetic", "kind_of_order_is_decided_in_this_method": false}, "notes_on_the_results": {"notes": ["Part of U 6d lies far down, among the s bands, which pull its lower mark down to −14.1 eV, and can pull its centre too, which comes out at −5.24 eV, so neither is given as a value.", "The remaining notes are on the crystal's structure and ground state.", "The crystal's structure is within 0.1 Å of space group P2_1/m.", "The crystal's relaxation began in space group Pmmn with 6 atoms in the primitive cell, and didn't keep that symmetry.", "The magnetic order is undecided, since an order that lay near or below parallel spins in rougher runs has no final run on this structure."]}, "run_times": {"this_property": ["Our DFT code, r²SCAN+rVV10 single point with density of states, with its SCF unconverged (24 atoms, 4×4×4 k-mesh, 288-point k-mesh for the density of states, spin-polarised): 18 min on 16 vCPUs (Intel Xeon).", "Our DFT code, r²SCAN+rVV10 single point with density of states (24 atoms, 4×4×4 k-mesh, 288-point k-mesh for the density of states, spin-polarised): 90 min on 32 vCPUs (Intel Xeon).", "Together these used 53 vCPU-hours."]}}